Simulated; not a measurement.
{"material": "AlN with Mg on 8.33% of the cation sites and Zr on 8.33% of the cation sites, as a (0001) film at +2% biaxial strain", "series": ["AlN with 4 Mg on cation sites and 4 X on cation sites, in a cell of 48 formula units, as a film at +2% strain: the element X changes", "AlN with 4 Mg on cation sites and 4 Zr on cation sites, in a cell of 48 formula units, as a film: the strain changes", "AlN with 4 X on cation sites and 4 Zr on cation sites, in a cell of 48 formula units, as a film at +2% strain: the element X changes", "AlN with n Mg on cation sites and n Zr on cation sites, in a cell of 48 formula units, as a film at +2% strain: the number n changes"], "method": "Plane-wave PAW DFT in our DFT code, with static nuclei, in a neutral periodic cell of 48 formula units, Al40Mg4Zr4N48. Structures were searched with the learned potential PET-MAD, which also proposed the steps, and relaxed on r²SCAN+rVV10's forces at the k-point (¼, ¼, ¼). Values in r²SCAN, PBEsol and LDA are each relaxed again in that functional, on its own lattice, and HSE06's are single points on the r²SCAN+rVV10 structures. Energies, gaps and charges are taken on four k-points that include Γ, after a search for lower electronic states, which also tries spin in the main method, and in the others if the gap is narrow. A gap is between the last filled and the first empty level there, a defect's included. The smooth cutoff is centred at 570 eV, or 510 eV in HSE06. The film is a bulk cell with no surfaces, whose plane is held at this strain from the same composition's stress-free wurtzite phase (positive is tensile). Its height is free. The cations are in one fixed quasi-random arrangement. Coordinations are Hoppe's effective ones, with their weighted bond lengths. The layered structure is the wurtzite's own cell, relaxed with each column's mean buckling held at zero, so it needn't be a minimum. Two cells' levels are lined up by the mean electrostatic potential at their N atoms. There is no vibrational, surface or interface energy.", "known_errors": ["The checks against measurements give mean differences, for r²SCAN+rVV10 unless another method is named. Our marks were set beforehand. A value's is in brackets, and changes between compositions or stresses have to be within 50% of their size, with 80% going the right way.", "The lattice constant a, against AlScN and GaScN films: 0.8% off on 13 values (mark 1%); the changes are 31% off; 9 of 9 go the right way. This met our marks.", "The ratio c/a, against AlScN, AlBN, GaScN and ZnMgO films: 0.9% off on 20 values (mark 1.5%); the changes are 33% off; 12 of 12 go the right way. This met our marks.", "The HSE06 gap, against AlScN, AlBN, AlYN and ZnMgO films: 12% off on 13 values (mark 10%); the changes are 39% off; 7 of 8 go the right way. This missed our marks.", "The dopant's share past which rock salt is lower than wurtzite, against where it first appears in films: 33% off on 4 values (mark 25%). This missed our marks. It's 49% against 35 to 40% in AlScN, 37% against 58% in ZnMgO, and 19% against 30% in AlCrN.", "Other dopants weren't checked, nor the effects of vacancies or strain.", "VASP's r²SCAN+rVV10 differs by 1% on 7 energies (of 339 meV per formula unit on average).", "In undoped crystals, on 33 energies (of 350 meV per formula unit on average), the differences from the RPA are 3% for r²SCAN+rVV10, 5% for r²SCAN, 9% for PBEsol, 6% for LDA and 4% for HSE06.", "A doped cell's stress-free phases are searched twice, the second time harder. So a lower form may remain.", "Another quasi-random arrangement of the dopants changed 36 energies between phases by 5% on average, and 27 meV per formula unit at most."], "energy_over_the_wurtzite_phase_meV_per_formula_unit": {"layered hexagonal (held flat)": {"r²SCAN+rVV10": 193.8, "r²SCAN": 201.2, "PBEsol": 162.4, "LDA": 160.6, "HSE06": 190.5, "methods_agree_on_the_sign": "yes"}}, "lowest_of_these": {"r²SCAN+rVV10": "wurtzite", "r²SCAN": "wurtzite", "PBEsol": "wurtzite", "LDA": "wurtzite", "HSE06": "wurtzite"}, "changes": {"from": "AlN with Mg on 8.33% of the cation sites and Zr on 8.33% of the cation sites, as a (0001) film at 0% biaxial strain", "the layered hexagonal (held flat) phase's energy over the wurtzite phase's, in meV per formula unit": {"r²SCAN+rVV10": -129.2, "r²SCAN": -127.0, "PBEsol": -125.0, "LDA": -130.1, "HSE06": -127.0, "methods_agree_on_the_sign": "yes"}, "the wurtzite phase's gap, in eV": {"r²SCAN+rVV10": -0.1, "r²SCAN": -0.09, "PBEsol": -0.1, "LDA": -0.12, "HSE06": -0.1, "methods_agree_on_the_sign": "yes"}, "the wurtzite phase's last filled and first empty levels, in eV": {"HSE06": [0.19, 0.08]}}, "phases": {"wurtzite": {"search": "PET-MAD relaxed 17 starts, of which 17 kept this phase, and r²SCAN+rVV10 refined 1.", "r²SCAN+rVV10": {"a_A": 3.238, "c_A": 4.922, "c_over_a": 1.52, "mean_u": 0.3939, "least_and_most_buckling_of_a_column_A": [0.28, 0.59], "volume_per_cation_site_A3": 22.34, "by_element": {"Al": {"coordination": 4.0, "bond_A": 1.913, "bader_charge_e": 2.49}, "Mg": {"coordination": 4.0, "bond_A": 2.079, "bader_charge_e": 1.7}, "Zr": {"coordination": 4.1, "bond_A": 2.075, "bader_charge_e": 2.31}, "N": {"coordination": 3.9, "bond_A": 1.933, "bader_charge_e": -2.41}}, "mean_stress_in_the_plane_GPa": 7.4}, "r²SCAN": {"a_A": 3.242, "c_A": 4.932}, "PBEsol": {"a_A": 3.246, "c_A": 4.917}, "LDA": {"a_A": 3.221, "c_A": 4.874}, "gap_eV": {"r²SCAN+rVV10": 2.83, "r²SCAN": 2.85, "PBEsol": 2.42, "LDA": 2.39, "HSE06": 3.63}}, "layered hexagonal (held flat)": {"r²SCAN+rVV10": {"a_A": 3.238, "c_A": 4.386, "c_over_a": 1.355, "mean_u": 0.5, "least_and_most_buckling_of_a_column_A": [0.0, 0.0], "volume_per_cation_site_A3": 19.91, "by_element": {"Al": {"coordination": 3.9, "bond_A": 1.884, "bader_charge_e": 2.52}, "Mg": {"coordination": 4.5, "bond_A": 2.032, "bader_charge_e": 1.7}, "Zr": {"coordination": 4.5, "bond_A": 2.052, "bader_charge_e": 2.3}, "N": {"coordination": 3.9, "bond_A": 1.904, "bader_charge_e": -2.44}}, "mean_stress_in_the_plane_GPa": -16.3}, "r²SCAN": {"a_A": 3.242, "c_A": 4.398}, "PBEsol": {"a_A": 3.246, "c_A": 4.381}, "LDA": {"a_A": 3.221, "c_A": 4.335}, "gap_eV": {"r²SCAN+rVV10": 2.02, "r²SCAN": 2.04, "PBEsol": 1.64, "LDA": 1.6, "HSE06": 2.77}, "last_filled_and_first_empty_levels'_shifts_from_the_wurtzite_phase_eV": {"HSE06": [0.93, 0.07]}}}, "r²SCAN+rVV10_structure_of_the_wurtzite_phase": {"cell_A": [[9.713, 0.0, 0.0], [0.0, 11.216, 0.0], [0.0, 0.0, 9.844]], "fractional_positions": {"Al": "0.0001 0.9996 0.9992; 0.1655 0.2463 0.9985; 0.0018 0.1612 0.2518; 0.1635 0.4075 0.2488; 0.9983 0.9987 0.5029; 0.1629 0.2454 0.5029; 0.9996 0.1655 0.7505; 0.1634 0.4114 0.7531; 0.0067 0.5035 0.9944; 0.1595 0.7563 0.9940; 0.0026 0.6730 0.2546; 0.1618 0.9251 0.2528; 0.9961 0.5003 0.5080; 0.1600 0.7589 0.5070; 0.9999 0.6688 0.7499; 0.1653 0.9208 0.7515; 0.3320 0.0003 0.9985; 0.5011 0.2484 0.9997; 0.3316 0.1683 0.2506; 0.5013 0.4021 0.2485; 0.5027 0.2424 0.5032; 0.3341 0.1621 0.7513; 0.3328 0.4916 0.0006; 0.4984 0.7567 0.9891; 0.5022 0.9294 0.2553; 0.5041 0.7586 0.5110; 0.4979 0.9203 0.7517; 0.8327 0.2441 0.9934; 0.6660 0.1585 0.2526; 0.6698 0.9979 0.5033; 0.8333 0.2455 0.5060; 0.6650 0.1653 0.7513; 0.8359 0.4165 0.7561; 0.6613 0.4979 0.9894; 0.8413 0.7542 0.9941; 0.8360 0.9241 0.2529; 0.6730 0.4987 0.5126; 0.8367 0.7529 0.5074; 0.6712 0.6700 0.7533; 0.8363 0.9181 0.7522", "Mg": "0.3318 0.0024 0.4977; 0.5014 0.4092 0.7503; 0.3305 0.6693 0.7544; 0.6673 0.0001 0.9946", "Zr": "0.3268 0.6714 0.2264; 0.3320 0.4956 0.4934; 0.8379 0.4120 0.2378; 0.6688 0.6736 0.2414", "N": "0.9992 0.0028 0.1934; 0.1612 0.2473 0.1925; 0.9973 0.1647 0.4453; 0.1469 0.4098 0.4410; 0.9988 0.0031 0.6951; 0.1644 0.2477 0.6966; 0.9999 0.1658 0.9436; 0.1661 0.4136 0.9475; 0.0155 0.5101 0.1902; 0.1509 0.7630 0.1901; 0.9989 0.6644 0.4472; 0.1520 0.9141 0.4409; 0.0001 0.4994 0.7007; 0.1538 0.7582 0.6969; 0.0013 0.6657 0.9431; 0.1650 0.9193 0.9468; 0.3311 0.0029 0.1984; 0.5028 0.2421 0.1952; 0.3312 0.1843 0.4396; 0.5194 0.4100 0.4443; 0.3302 0.9992 0.7058; 0.4994 0.2342 0.6915; 0.3323 0.1679 0.9478; 0.4970 0.4154 0.9590; 0.3329 0.4827 0.2073; 0.5002 0.7692 0.1865; 0.3332 0.6805 0.4457; 0.5129 0.9134 0.4446; 0.3199 0.4931 0.6942; 0.5124 0.7546 0.7005; 0.3295 0.6630 0.9778; 0.4873 0.9142 0.9419; 0.6699 0.9988 0.2051; 0.8343 0.2355 0.1909; 0.6708 0.1647 0.4465; 0.8343 0.4156 0.4498; 0.6704 0.9997 0.6986; 0.8345 0.2519 0.6983; 0.6664 0.1791 0.9408; 0.8370 0.4175 0.9572; 0.6549 0.4946 0.1878; 0.8475 0.7582 0.1915; 0.6690 0.6649 0.4522; 0.8351 0.9147 0.4473; 0.6804 0.5060 0.7028; 0.8352 0.7509 0.6984; 0.6687 0.6683 0.9550; 0.8471 0.9118 0.9415"}}, "run_times": ["one phase's search with PET-MAD, and its r²SCAN+rVV10 relaxations in our DFT code (96 atoms): 162 s on 4 vCPUs (AMD EPYC).", "one phase's search with PET-MAD, and its r²SCAN+rVV10 relaxations in our DFT code (96 atoms): 140 s on 8 vCPUs (AMD EPYC).", "one phase's r²SCAN+rVV10 relaxations in our DFT code as a clamped film, with starts and steps from PET-MAD (96 atoms): 156 s on 8 vCPUs (AMD EPYC).", "one route's r²SCAN+rVV10 relaxations and elastic bands in our DFT code, with starts and steps from PET-MAD (96 atoms): 466 s on 8 vCPUs (AMD EPYC 9755).", "r²SCAN+rVV10 single points in our DFT code, with a search for lower electronic states and Bader charges (96 atoms): 410 s on 8 vCPUs (AMD EPYC 9755).", "the phases, bands and saddle relaxed again in r²SCAN, in our DFT code, with steps from PET-MAD (96 atoms): 283 s on 8 vCPUs (AMD EPYC 9755).", "r²SCAN single points in our DFT code, with a search for lower electronic states (96 atoms): 220 s on 8 vCPUs (AMD EPYC 9755).", "the phases, bands and saddle relaxed again in PBEsol, in our DFT code, with steps from PET-MAD (96 atoms): 487 s on 8 vCPUs (AMD EPYC 9755).", "PBEsol single points in our DFT code, with a search for lower electronic states (96 atoms): 57 s on 8 vCPUs (AMD EPYC 9755).", "the phases, bands and saddle relaxed again in LDA, in our DFT code, with steps from PET-MAD (96 atoms): 368 s on 8 vCPUs (AMD EPYC 9755).", "LDA single points in our DFT code, with a search for lower electronic states (96 atoms): 40 s on 8 vCPUs (AMD EPYC 9755).", "HSE06 single points in our DFT code, with a search for lower electronic states (96 atoms): 25 s on one H100."]}